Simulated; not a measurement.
{"formula": "Rb2Li2GeO4", "space_group": "P-1", "property": "lattice thermal conductivity", "of": {"temperature_K": 600}, "method": {"name": "the phonons' Boltzmann equation with three-phonon, four-phonon and isotope scattering, and wave-like tunnelling between branches, on forces from r²SCAN", "program": "The DFT code, phono3py 4.13 and FourPhonon 1.3, with our own scripts for the force constants", "known_error": "In our tests near 300 K, some in PBEsol, crystals that were too anharmonic for this method or had imaginary modes came out at 0.3 to 4 times the measured value."}, "notes": ["The crystal is taken as perfectly ordered, and any mixing of its elements on one kind of site, as in a solid solution, would usually lower the conductivity, and greatly if their masses differ widely.", "An element's sites are numbered in the order in which the structure lists them.", "Wavevectors q are in the reciprocal axes of the conventional cell.", "The remaining notes are on the crystal's structure and ground state.", "The gap in r²SCAN is typically 20 to 30% too narrow, by our tests."], "caution": "Some of these results are doubtful; see the notes after them.", "values": {"conductivity_W_per_m_K": null}, "structure": {"cell": {"a": 5.596, "b": 5.727, "c": 8.802, "alpha": 83.55, "beta": 74.19, "gamma": 85.35}, "sites": [["Rb", "2i", 0.0275, 0.1505, 0.2695], ["Rb", "2i", 0.2867, 0.7236, 0.0217], ["Li", "2i", 0.195, 0.5898, 0.4203], ["Li", "2i", 0.4273, 0.1836, 0.4392], ["Ge", "2i", 0.3556, 0.3148, 0.7235], ["O", "2i", 0.1327, 0.3595, 0.6103], ["O", "2i", 0.2285, 0.2015, 0.9179], ["O", "2i", 0.401, 0.8673, 0.3916], ["O", "2i", 0.4874, 0.4284, 0.2779]], "relaxed_in": "r²SCAN", "starting_structure": "a calculated one from the Materials Project"}, "ground_state": {"method": "r²SCAN", "program": "dft", "energy_above_hull_meV_per_atom": 0, "magnetic_order": "none"}, "notes_on_the_results": {"notes": ["The conductivity isn't settled, since at 600 K the calculated widths of its phonons are on average 9.8% of their frequencies, and we trust this perturbation theory only up to 8%. The fitted force constants give no imaginary phonon.", "The solution itself came to 0.85 W/(m K), as a mean over directions. That and the figures below may be far off, and count as no values. In our tests, crystals that were too anharmonic mostly came out at 0.4 to 0.9 times their measured conductivities, but CuI at 4 times. The force constants were fitted to the forces in 142 randomly displaced supercells, with Born charges found by perturbation theory with r²SCAN.", "By direction, the solution came to 0.91 W/(m K) along a, 0.87 along b and 0.79 along c, and its principal values are 0.75, 0.86 and 0.94. The lowest lies 22° from the normal to a and b.", "The heat capacity is 2.58 MJ/(m³ K). In displacements as large as classical thermal motion's, the cubic forces are 28% of the harmonic ones. The strongest bonds set that figure, which says little of a loosely held atom. Over all the modes, most of which carry little heat, the phonons' widths are on average 9.8% of their frequencies. Four-phonon collisions make 26% of the scattering of those that carry the heat.", "Half of the heat is carried by phonons below 41 cm⁻¹, and nine tenths below 389, in a spectrum that reaches 788. Half is carried by free paths of over 4.6 nm, in modes that hold 0.52% of the heat capacity. Half is carried by phonons that are faster than 2.3 km/s, and half by those that live longer than 1.9 ps. These medians follow whichever modes still carry the heat, so more scattering can raise them.", "By frequency, in steps of 100 cm⁻¹ from zero, the shares of the heat are 76, 9, 2, 4, 2, 2 and 3%, with 3% above 700. By branch, counted from the lowest at each wavevector, the first 6 carry 21, 23, 19, 1, 1 and 2%, and the other 48 together 33%.", "These are the 8 modes with the largest shares of the heat on this mesh of 405 wavevectors, each with its number of equivalent wavevectors, its frequency, speed and lifetime, and their joint share: branch 3 at q = (1/9, 0, 0), ×2, 34 cm⁻¹, 4.7 km/s, 6.5 ps, 4.6%; branch 3 at q = (0, 1/9, 0), ×2, 31 cm⁻¹, 4.4 km/s, 4.8 ps, 2.8%; branch 2 at q = (0, 0, 1/5), ×2, 21 cm⁻¹, 2.7 km/s, 9.2 ps, 2.5%; branch 3 at q = (1/9, 0, 1/5), ×2, 45 cm⁻¹, 4.7 km/s, 2.9 ps, 2.3%; branch 1 at q = (1/9, 0, 1/5), ×2, 21 cm⁻¹, 2.6 km/s, 8.7 ps, 2.1%; branch 1 at q = (0, 1/9, 0), ×2, 15 cm⁻¹, 2.5 km/s, 11 ps, 2.0%; branch 1 at q = (0, 0, 1/5), ×2, 19 cm⁻¹, 2.8 km/s, 6.5 ps, 2.0%; branch 2 at q = (0, 1/9, 0), ×2, 17 cm⁻¹, 2.7 km/s, 8.7 ps, 1.9%. The modes nearest Γ also stand for the longer waves that the mesh misses, so their shares, and those of the lowest frequencies, depend on the mesh. The four-phonon rates are sampled at random, so the lifetime and share of a mode that is scattered mostly that way can be far off.", "It would be 21% higher without four-phonon scattering, the same with one isotope of each element, and the same by relaxation times. Tunnelling between modes gives 52% of it, or 0.44 W/(m K), which is left out of the shares of the heat above. Our own correction for the longest sound waves, which phono3py's mesh samples poorly, gives 8% of the conductivity. In grains of 100 nm, whose walls scatter every phonon, it is 0.82 W/(m K), or 96% as much. That includes 0.44 W/(m K) of tunnelling, which was calculated again with the walls' scattering added to the modes' widths. Of the heat in those grains, tunnelling aside, half is carried below 44 cm⁻¹ and nine tenths below 405, and the lowest three branches carry 59%. With tunnelling, the conductivity within such a grain is 0.87 W/(m K) along a, 0.83 along b and 0.75 along c. Tunnelling isn't calculated again for the mean values without four-phonon scattering and with one isotope of each element, but is held at 0.44 W/(m K).", "By the fitted force constants, the lowest optical mode at Γ is 59 cm⁻¹, with 97% of its kinetic energy on Rb (91% on Rb1); and the lowest mode of the waves that double the cell, at q = (1/2, 1/2, 0), is 35 cm⁻¹, with 72% of its kinetic energy on Rb (60% on Rb2 and 11% on Rb1) and 18% on O (12% on O2). Under 40 cm⁻¹ the fit can be off by tens of cm⁻¹, and can hide a weak instability. A mode can be low because its atoms are heavy, so these shares needn't show which atom is held most loosely.", "At 600 K its phonons are strongly damped. Heat then also shifts their frequencies, which is left out, and can change the value by a third or more.", "A separate calculation of its harmonic spectrum, by frozen waves, found no imaginary mode at its own wavevectors."]}, "run_times": {"this_property": ["Drawing of randomly displaced supercells: 2 s on 4 vCPUs (AMD EPYC).", "r²SCAN single point, 28 runs (54 atoms): from 12 s to 19 s (both of those: 4 k-points) on 4 vCPUs (AMD EPYC), summing to 7.1 min.", "r²SCAN single point, 118 runs: from 5 s (54 atoms, 2×2×2 k-mesh) to 18 s (90 atoms, 6 k-points) on 16 vCPUs (AMD EPYC), summing to 20 min.", "r²SCAN DFPT permittivity and Born charges with their ground state (18 atoms, 36 k-points, further k-points of its own for the field's response): 23 s on 16 vCPUs (AMD EPYC).", "phono3py and FourPhonon, phonon Boltzmann transport with three-phonon scattering and randomly sampled four-phonon processes, after a fit of force constants to given forces (18 atoms, 405 three-phonon q-points): 18 min on 16 vCPUs (AMD EPYC).", "Together these used 11 vCPU-hours."]}}